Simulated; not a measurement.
{"formula": "NdVO4", "space_group": "I4_1/amd", "property": "relaxed structure and ground state", "method": {"name": "revPBE+D3", "program": "our DFT code", "in_general": "The crystal is relaxed with density functional theory in our DFT code, a plane-wave PAW code, using revPBE+D3, with spin. That is revPBE, a GGA functional, with the D3(BJ) correction for dispersion forces. DFT starts from a learned potential's guess (PET-MAD or PET-OMat) where that lies near the starting structure, and from the starting structure too where the guess goes far. A few collinear magnetic orders are tried wherever a moment survives, and the relaxation keeps the starting symmetry unless such an order lowers it. All this is at 0 K, for perfectly ordered crystals, without zero-point energy, spin–orbit coupling or a Hubbard U.", "caveats": ["Holding 4f in the core can leave false steps in formation energy against La and Lu, which keep it in the valence. We haven't measured them in revPBE+D3. A frozen 4f shell overstates the lanthanides' contraction. In our r²SCAN tests against measured cells, insulators' volumes were typically 2% too large with Pr or Nd and 1 to 2% too small with Dy to Tm, against 0.5% too large with Y, La or Lu.", "Our PAW files hold the 4f electrons of Nd in the core, as those of a trivalent ion, so its 4f moments and levels are left out unless a method treats that shell by name."]}, "notes": ["Nd is calculated as trivalent, with its 4f electrons held in the core, so their moment and levels are left out. Its PAW file is pslibrary's, regenerated by Quantum ESPRESSO 7.5's atomic code with an added f projector that was set by agreement with VASP.", "Holding 4f in the core can leave false steps in formation energy against La and Lu, which keep it in the valence. We haven't measured them in revPBE+D3. A frozen 4f shell overstates the lanthanides' contraction. In our r²SCAN tests against measured cells, insulators' volumes were typically 2% too large with Pr or Nd and 1 to 2% too small with Dy to Tm, against 0.5% too large with Y, La or Lu."], "structure": {"origin_choice": 2, "cell": {"a": 7.372, "c": 6.457}, "sites": [["Nd", "4a", 0, 0.75, 0.125], ["V", "4b", 0, 0.25, 0.375], ["O", "16h", 0, 0.0695, 0.2063]], "relaxed_in": "revPBE+D3", "starting_structure": "a measured one from the Crystallography Open Database", "before_relaxation": {"space_group": "I4_1/amd", "origin_choice": 2, "cell": {"a": 7.33, "c": 6.43}, "sites": [["Nd", "4a", 0, 0.75, 0.125], ["V", "4b", 0, 0.25, 0.375], ["O", "16h", 0, 0.06, 0.225]]}}, "values": {"volume_Å3_per_atom": 14.62, "density_g_per_cm3": 4.91, "formation_energy_eV_per_atom": -2.888, "band_gap_eV": 2.99, "least_direct_gap_eV": 2.99, "magnetic_order_without_4f_moments": "none"}, "measured": ["Measured at an unlisted temperature: a = 7.330 Å and c = 6.430 Å (Milligan and Vernon, Journal of Physical Chemistry 56, 145, 1952; COD 1527827). The relaxed volume is 1.6% larger. In the measured cell, the relaxed fractional coordinates put every atom within 0.14 Å of its measured place."], "notes_on_the_results": {"notes": ["Relaxed NdVO₄: space group I4_1/amd, 12 atoms in the primitive cell, 14.62 Å³ per atom, 4.91 g/cm³", "Neighbours: Nd has 8 O (4 at 2.41 and 4 at 2.52 Å) [distorted NdO₈ triangular dodecahedron]. V has 4 O at 1.72 Å [VO₄ tetrahedron, angles 101 to 114°]. O has 1 V at 1.72 Å and 2 Nd at 2.41 and 2.52 Å. The shortest Nd–V distance is 3.23 Å.", "DFT ends in this structure both from the starting structure and from a learned potential's guess.", "Formation energy: −2.888 eV per atom, from double hcp Nd (space group P6_3/mmc), bcc V (space group Im-3m) and O₂ molecules.", "Magnetism: no moments survive from a start with parallel spins. Nd's 4f moment is left out, since its 4f electrons are held in the core.", "Band gap (revPBE+D3): 2.99 eV, direct, at Γ."]}, "run_times": {"this_calculation": ["The learned potential PET-OMat, first guess at the structure, which DFT may not use (12 atoms): 9 s on 4 vCPUs (AMD EPYC).", "Our DFT code, revPBE+D3 single point, 3 runs (12 atoms): from 3 s (6×6×6 k-mesh) to 8 s (4×4×4 k-mesh, spin-polarised) on 4 vCPUs (AMD EPYC), summing to 16 s.", "Our DFT code, revPBE+D3 relaxation, 2 runs (12 atoms): 12 s (45 k-points, 7 steps) and 12 s (32 k-points, 6 steps) on 4 vCPUs (AMD EPYC).", "Our DFT code, revPBE+D3 single point with band energies, 3 runs (12 atoms, 45 k-points): from 3 s (bands at 9 k-points) to 6 s (bands at 60 k-points) on 4 vCPUs (AMD EPYC), summing to 12 s.", "s-dftd3, D3 dispersion energies at several volumes (12 atoms): 1 s on 4 vCPUs (Intel Xeon).", "Together these used 4.1 vCPU-minutes."]}}